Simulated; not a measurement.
{"formula": "Rb2PuCl5", "space_group": "Pnma", "property": "relaxed structure and formation energy", "method": {"name": "r²SCAN+U (U = 1 eV on Pu)", "program": "dft", "known_error": "On 18 oxides and halides of Np and Pu in our tests, each left out of the fit of its elements' energies, it missed measured formation enthalpies by 0.04 eV per atom on average, but, partly against estimated enthalpies, it put some halides 0.05 to 0.27 too low."}, "notes": ["The values with spin–orbit coupling rest on a further run, with no atom moved and the spins started along c. All the others leave it out.", "The hull is built from a list of measured and predicted phases of these elements, in the same method. Most of those were relaxed by a learned potential and then loosely by DFT, which in a few left the potential's cell as it was.", "The energies of the metals with a U, and of O₂, F₂ and Cl₂, each have a shift that is fitted to measured formation enthalpies.", "The density takes Pu's mass number as 244.", "A label such as Cl1 counts that element's sites, in the structure's order.", "The formation energy is relative to bcc Rb, Pu's fitted energy and Cl₂'s fitted energy.", "Our list of phases has no other structure of this formula, so none was compared.", "The moments on plutonium are the spins alone, without the orbital moment, which opposes the spin and is usually as large or larger. The real moments on plutonium, and their order, may be quite different, or they may vanish. With five 5f electrons plutonium's real moment is about 1 μB at most, and with six it is zero, so a larger spin here doesn't mean a larger real moment.", "Plutonium has no stable isotope, so this crystal is radioactive.", "The formation energy isn't corrected for spin–orbit coupling.", "In our tests on NpO₂ and PuO₂, the gap in r²SCAN+U was 0.9 to 1.4 eV too narrow (against the measured gaps in McCleskey et al., J. Appl. Phys. 113, 013515, 2013).", "With spin–orbit coupling a gap in r²SCAN+U is usually too narrow, so it needn't be nearer the real one than the gap without.", "r²SCAN+U can choose the wrong magnetic order, or give one to a crystal that really has none."], "caution": "Some of these results are doubtful; see the notes after them.", "structure": {"cell": {"a": 13.132, "b": 8.994, "c": 8.18}, "sites": [["Rb", "8d", 0.1692, 0.0066, 0.0603], ["Pu", "4c", 0.0028, 0.25, 0.5654], ["Cl", "4c", 0.0102, 0.25, 0.9081], ["Cl", "4c", 0.1794, 0.25, 0.3855], ["Cl", "4c", 0.3009, 0.25, 0.8473], ["Cl", "8d", 0.0714, 0.5403, 0.6651]], "relaxed_in": "r²SCAN+U (U = 1 eV on Pu)", "before_relaxation": {"source": "a measured one from the Crystallography Open Database", "space_group": "Pnma", "cell": {"a": 13.093, "b": 8.909, "c": 8.178}, "sites": [["Rb", "8d", 0.1888, 0.0133, 0.0279], ["Pu", "4c", 0.0094, 0.25, 0.5658], ["Cl", "4c", 0.0127, 0.25, 0.9183], ["Cl", "4c", 0.1734, 0.25, 0.3636], ["Cl", "4c", 0.3189, 0.25, 0.8046], ["Cl", "8d", 0.0673, 0.5407, 0.6495]]}}, "values": {"formation_energy_eV_per_atom": -2.41, "energy_above_hull_meV_per_atom": 0, "band_gap_eV": 1.87, "gap_is_direct": true, "least_direct_gap_eV": 1.87, "density_g_per_cm3": 4.07, "volume_Å3_per_atom": 30.19, "magnetic_order": "ferromagnetic", "kind_of_order_is_decided_in_this_method": false, "net_moment_μB_per_formula_unit": 5.0, "band_gap_with_spin_orbit_eV": 1.7, "dimensions_of_bonding": 3, "is_polar": false, "nearest_neighbours_Å": {"Pu–Cl": 2.75, "Rb–Cl": 3.27}, "neighbours": {"Rb": "9 Cl at 3.27 to 3.89 Å", "Pu": "7 Cl at 2.75 to 2.88 Å", "Cl1": "1 Pu at 2.80 Å and 4 Rb (2 at 3.27 and 2 at 3.31 Å)", "Cl2": "1 Pu at 2.75 Å and 4 Rb (2 at 3.36 and 2 at 3.45 Å)", "Cl3": "1 Pu at 2.75 Å and 4 Rb (2 at 3.29 and 2 at 3.32 Å)", "Cl4": "2 Pu at 2.84 and 2.88 Å (108° apart) and 3 Rb (1 at 3.50, 1 at 3.53 and 1 at 3.89 Å)"}, "lowest_mixture_of_other_formulas": [{"formula": "PuCl3", "space_group": "P6_3/m", "share_of_atoms": 0.5, "formation_energy_eV_per_atom": -2.461, "structure_is_from": "the Materials Project"}, {"formula": "RbCl", "space_group": "Fm-3m", "share_of_atoms": 0.5, "formation_energy_eV_per_atom": -2.213, "structure_is_from": "the Materials Project"}], "energy_above_that_mixture_meV_per_atom": -73}, "measured": ["Measured at an unlisted temperature: a = 13.093 Å, b = 8.909 Å and c = 8.178 Å (Morss and Fujino, Journal of Solid State Chemistry 72, 353, 1988; COD 1530439). The relaxed volume is 1.3% larger. In the measured cell, the relaxed fractional coordinates put the farthest atom 0.42 Å from its measured place.", "Measured: volume 29.81 Å³/atom (diffraction)."], "notes_on_the_results": {"notes": ["DFT reaches this structure both by itself and after a learned potential has taken the relaxation's first steps. No distortion of lower symmetry was looked for, except any that an order of spins or orbitals brings, so the crystal may be unstable against one.", "The lowest orders that were compared lie within 1 meV per magnetic atom of each other, so in this method the crystal would order only below about 10 K, if at all, unless other pairs of spins couple more strongly.", "The crystal's relaxation moved far from the starting structure.", "Through its 7 Cl, Pu shares edges with 2 Pu. That count leaves out Rb.", "The relaxed crystal is itself among the listed phases, one from the Materials Project, and the Materials Project or the COD lists a sample in its space group.", "The magnetic order is undecided, since the lowest states are too close to rank with confidence.", "Occupations of the f shells' natural orbitals, out of 1 for each spin, with U = 1 eV on Pu: Pu, majority 1.00, 0.99 × 4, 0.07, 0.04 and minority 0.05, 0.03, 0.02 × 3, 0.01 × 2. These 5f orbitals are found without spin–orbit coupling, which would mix them, so the real states are combinations of them.", "The electrons with a U may settle in several states, and this is the lowest that a search found in this cell.", "The band gap is direct, at Γ. Both edges of the gap belong to the majority spin. The valence bands are as high at a point near k = (0, 0.33, 0), to within 0.01 eV. Here k is in the reciprocal axes of the conventional cell.", "Its band edges weren't searched for again with spin–orbit coupling, so its gap with that may be too wide."]}, "run_times": {"relaxation_and_ground_state": ["The learned potential PET-OMat, first guess at the structure, which DFT may not use (32 atoms): 9 s on 4 vCPUs (Intel Xeon).", "r²SCAN+U single point, 20 runs (spin-polarised): from 26 s (32 atoms, 12 k-points, light settings) to 8.8 min (64 atoms, 3×3×3 k-mesh) on 16 vCPUs, summing to 34 min.", "r²SCAN+U single point, 2 runs (32 atoms, 8 k-points, spin-polarised, light settings): 92 to 93 s each on 4 vCPUs (AMD EPYC).", "r²SCAN+U search for the lowest filling of the orbitals, 3 runs (32 atoms, 4 k-points, spin-polarised, light settings): 80 s to 12 min each on 4 vCPUs (AMD EPYC), summing to 15 min.", "r²SCAN+U relaxation, 2 runs (32 atoms, spin-polarised, 6 steps): 3.6 min (8 k-points) and 3.9 min (12 k-points) on 16 vCPUs (AMD EPYC).", "r²SCAN+U single point with band energies, 3 runs (32 atoms, spin-polarised): from 78 s (8 k-points, bands at 16 k-points) to 3.4 min (54 k-points, bands at 49 k-points) on 16 vCPUs (AMD EPYC), summing to 7.2 min.", "r²SCAN+U+SOC single point with band energies (32 atoms, 8 k-points, bands at 16 k-points): 6.3 min on 32 vCPUs (AMD EPYC).", "Together these used 18 vCPU-hours."]}}